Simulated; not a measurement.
{"material": "Pm-3m SrMg(110) on P4/mbm Mo₃B₂(100)", "family": "joints between two conductors", "design": {"substrate": "Mo3B2", "film": "SrMg", "fit": 1}, "method": "One abrupt interface between two stoichiometric slabs in vacuum, at 0 K, with the film strained to the substrate. Indices are on the axes of each space group's standard setting. Each crystal was relaxed beforehand in r²SCAN+rVV10 in VASP. The learned potential PET-MAD ranked its faces and endings, and with D3 chose the arrangement, and but for magnetic metals and some other magnets set the film's thinning and inner displacements and each slab's far face, which DFT holds as they are. r²SCAN+rVV10 in our DFT code (PAW, 480 eV, dipole correction) relaxed up to 6 Å on each side of the interface, and the same atoms of each slab alone, for up to three pairs of endings. The values are those of the pair with the highest work of separation less the cost of its two cuts, which is the potential's less what the bare slabs gain in DFT.", "check_against_measurements": {"summary": "The works were compared with published values for 30 pairs. The 6 pairs of solid elements, whose values rest on estimated surface energies, were 0.27 J/m² off (root mean square), but the 24 of a metal on a carbide, nitride or boride, mostly measured as liquid drops and then raised by 28% (the median by which the solid metals' calculated surface energies exceed their liquids' measured surface tensions), were 1.3 J/m² too high on average, and their differences hardly beat predicting none (1.15 against 1.26 J/m²). The work functions of 41 faces, nearly all of elements, were 0.31 eV off, and 0.11 eV too low on average. Works between other compounds, and the distance, are unchecked. About a fifth of the library was added after this comparison: most of its magnets, ordered alloys and semimetals, every crystal of over 24 atoms, and those with Pr, Nd or a noble gas.", "properties": {"work of separation": {"bar": "missed, with an error in a change of 1.18 J/m², against a bar of 0.45 and 1.44 for predicting no change", "least_change_taken_as_resolved": "1.45 J/m²"}, "contact potential": {"bar": "missed, with an error in a change of 0.41 eV, against a bar of 0.30 and 0.82 for predicting no change", "least_change_taken_as_resolved": "0.45 eV"}}}, "warnings": ["Nothing tests how far the two crystals would react in time, or whether this interface could be grown. Other faces, endings or oxygen contents can give very different values."], "caution": "Some of these results are doubtful; see the notes after them.", "substrate": {"formula": "Mo3B2", "space_group": "P4/mbm", "lattice_lengths_A": [6.01, 6.01, 3.142], "face": "(100)", "cells_in_the_ending": 1, "outer_planes_before_relaxing": "Mo, B at 0.4 Å, Mo at 1.0 Å, B at 1.7 Å", "on_the_relaxed_bare_face": "each element's outermost atom lies at a depth of 0.0 Å for Mo and 0.3 Å for B", "bare_work_function_eV": 4.55}, "film": {"formula": "SrMg", "space_group": "Pm-3m", "lattice_lengths_A": [4.179, 4.179, 4.179], "face": "(110)", "cells_in_the_ending": 1, "outer_planes_before_relaxing": "SrMg, SrMg at 3.0 Å", "on_the_relaxed_bare_face": "each element's outermost atom lies at a depth of 0.0 Å for Sr and 0.2 Å for Mg", "note": "The lattice lengths are the unstrained crystal's, and the bare levels the strained film's.", "bare_work_function_eV": 2.93}, "fit": "3 cells of SrMg(110) on 4 of Mo₃B₂(100), with [1-10] along [010], in 75.5 Å² and 104 atoms; the film is strained by +1.7% and +0.2% in the plane and −0.3% along its normal", "values": {"work_of_separation_J_per_m2": 2.55, "shortest_distance_across_A": 2.79, "contact_potential_eV": -1.62}, "standard_errors": {}, "definitions": {"work_of_separation_J_per_m2": "The energy to part the interface into two relaxed slabs, with the film still strained.", "shortest_distance_across_A": "The shortest distance between an atom of the substrate and one of the film.", "contact_potential_eV": "The film's work function less the substrate's, on the bare faces that join."}, "search": ["the learned potential PET-MAD, with D3's dispersion, relaxed 30 placings of 3 pairs of endings, and has a work of separation of 2.52 J/m² for this one", "Mo₃B₂ ends, before relaxing and in one cell of its face, in Mo, B at 0.4 Å, Mo at 1.0 Å, B at 1.7 Å", "SrMg ends, before relaxing and in one cell of its face, in SrMg, SrMg at 3.0 Å"], "other_endings": ["in the same DFT with Mo₃B₂ ending in B, Mo at 0.4 Å, Mo at 1.3 Å, B at 1.7 Å, which ranks 0.37 J/m² behind: contact potential −1.75 eV and work of separation 2.45 J/m², with a bare work function of 4.67 eV for Mo₃B₂ and Sr–B nearest across (its joined cell's furthest atom, of Mg, moved 1.65 Å; less sure, for a rearranged joined cell)", "in the same DFT with Mo₃B₂ ending in Mo, B at 0.7 Å, Mo at 1.0 Å, Mo at 2.0 Å, which ranks 0.38 J/m² behind: contact potential −0.92 eV and work of separation 2.41 J/m², with a bare work function of 3.84 eV for Mo₃B₂ and Sr–B nearest across (its joined cell's furthest atom, of Mg, moved 0.88 Å; less sure, for a slab that may have changed form)"], "bonding": "shortest distance across 2.79 Å (Mg–Mo, the film's atom first); contacts within 1.17 times their covalent radii and 0.7 Å of both atoms' shortest: Mg–Mo 7.9 per nm² at 2.79–3.06 Å, Sr–B 6.6 per nm² at 2.79–3.05 Å, Sr–Mo 6.6 per nm² at 3.11–3.31 Å", "structure": {"cell_A": [[0.0, 6.01, 0.0], [-12.568, 0.0, 0.0], [0.0, 0.0, 35.84]], "symbols": "Mo B Mo B Mo Mo B Mo B Mo Mo B Mo B Mo Mo B Mo B Mo Mo B Mo B Mo Mo B Mo B Mo Mo B Mo B Mo Mo B Mo B Mo Mo B Mo B Mo Mo B Mo B Mo Mo B Mo B Mo Mo B Mo B Mo Mo B Mo B Mo Mo B Mo B Mo Mo B Mo B Mo Mo B Mo B Mo Sr Mg Sr Mg Sr Mg Sr Mg Sr Mg Sr Mg Sr Mg Sr Mg Sr Mg Sr Mg Sr Mg Sr Mg", "substrate_atoms": 80, "positions_from_the_learned_potential_A": [[-7.85, 0.92, 7.04], [-9.43, 5.4, 7.38], [-9.42, 3.01, 7.79], [-9.43, 0.69, 8.61], [-7.86, 4.94, 8.97], [-7.86, 1.99, 9.79], [-9.43, 3.67, 10.2], [-9.43, 6.01, 10.91], [-9.43, 2.33, 11.53], [-7.86, 4.04, 11.92], [-7.84, 1.04, 12.81], [-9.42, 5.33, 13.2], [-9.42, 3.0, 13.83], [-9.42, 0.67, 14.51], [-7.84, 4.99, 14.91], [-7.85, 1.92, 15.76], [-9.43, 3.67, 16.06], [-9.43, 5.99, 16.85], [-9.43, 2.38, 17.31], [-7.92, 3.99, 17.7], [-4.71, 0.92, 7.04], [-6.28, 5.4, 7.38], [-6.28, 3.01, 7.79], [-6.28, 0.69, 8.61], [-4.71, 4.94, 8.97], [-4.71, 1.99, 9.79], [-6.29, 3.67, 10.2], [-6.28, 6.01, 10.91], [-6.28, 2.33, 11.53], [-4.71, 4.04, 11.92], [-4.7, 1.04, 12.83], [-6.27, 5.33, 13.22], [-6.26, 3.0, 13.86], [-6.26, 0.67, 14.56], [-4.71, 4.99, 14.94], [-4.71, 1.92, 15.86], [-6.29, 3.69, 16.15], [-6.34, 6.01, 16.98], [-6.34, 2.41, 17.42], [-4.76, 4.06, 17.78], [-1.57, 0.92, 7.04], [-3.14, 5.4, 7.38], [-3.14, 3.01, 7.79], [-3.14, 0.69, 8.61], [-1.57, 4.94, 8.97], [-1.57, 1.99, 9.79], [-3.14, 3.67, 10.2], [-3.14, 6.01, 10.91], [-3.14, 2.33, 11.53], [-1.57, 4.04, 11.92], [-1.58, 1.04, 12.83], [-3.14, 5.33, 13.24], [-3.14, 3.0, 13.89], [-3.14, 0.67, 14.58], [-1.58, 4.99, 14.94], [-1.57, 1.93, 15.85], [-3.14, 3.69, 16.2], [-3.14, 0.01, 17.02], [-3.14, 2.42, 17.51], [-1.52, 4.06, 17.77], [-11.0, 0.92, 7.04], [-0.0, 5.4, 7.38], [-12.57, 3.01, 7.79], [-12.57, 0.69, 8.61], [-11.0, 4.94, 8.97], [-11.0, 1.99, 9.79], [-0.0, 3.67, 10.2], [-12.57, 6.01, 10.91], [-12.57, 2.33, 11.53], [-11.0, 4.04, 11.92], [-11.01, 1.04, 12.81], [-0.01, 5.33, 13.22], [-0.02, 3.0, 13.86], [-0.02, 0.67, 14.55], [-11.01, 4.99, 14.9], [-11.01, 1.92, 15.75], [-12.57, 3.7, 16.14], [-12.5, 0.0, 16.97], [-12.52, 2.42, 17.39], [-10.94, 3.99, 17.7], [-9.39, 3.83, 28.8], [-11.48, 0.82, 28.65], [-9.39, 0.83, 25.83], [-11.48, 3.83, 25.91], [-9.39, 3.84, 22.79], [-11.6, 0.75, 22.7], [-9.3, 1.05, 19.73], [-12.17, 4.56, 20.12], [-1.01, 3.83, 28.8], [-3.1, 0.82, 28.65], [-1.01, 0.83, 25.83], [-3.1, 3.83, 25.91], [-1.07, 3.79, 23.09], [-3.1, 0.74, 22.79], [-1.24, 1.4, 19.64], [-3.13, 4.46, 20.16], [-5.2, 3.83, 28.8], [-7.29, 0.82, 28.65], [-5.2, 0.83, 25.83], [-7.29, 3.83, 25.91], [-5.13, 3.79, 23.09], [-7.17, 0.75, 22.73], [-4.99, 1.35, 19.64], [-6.65, 4.45, 20.12]], "relaxed_positions_A": [[-7.85, 0.92, 7.04], [-9.43, 5.4, 7.38], [-9.42, 3.01, 7.79], [-9.43, 0.69, 8.61], [-7.86, 4.94, 8.97], [-7.86, 1.99, 9.79], [-9.43, 3.67, 10.2], [-9.43, 6.01, 10.91], [-9.43, 2.33, 11.53], [-7.86, 4.04, 11.92], [-7.85, 1.05, 12.8], [-9.43, 5.33, 13.21], [-9.43, 3.0, 13.85], [-9.42, 0.66, 14.52], [-7.84, 4.99, 14.92], [-7.84, 1.89, 15.76], [-9.42, 3.65, 16.09], [-9.43, 6.0, 16.89], [-9.42, 2.37, 17.35], [-7.91, 3.99, 17.7], [-4.71, 0.92, 7.04], [-6.28, 5.4, 7.38], [-6.28, 3.01, 7.79], [-6.28, 0.69, 8.61], [-4.71, 4.94, 8.97], [-4.71, 1.99, 9.79], [-6.29, 3.67, 10.2], [-6.28, 6.01, 10.91], [-6.28, 2.33, 11.53], [-4.71, 4.04, 11.92], [-4.71, 1.05, 12.82], [-6.27, 5.33, 13.22], [-6.27, 3.0, 13.88], [-6.27, 0.66, 14.55], [-4.71, 4.99, 14.94], [-4.71, 1.9, 15.84], [-6.28, 3.68, 16.16], [-6.33, 6.03, 16.99], [-6.32, 2.38, 17.42], [-4.74, 4.05, 17.76], [-1.57, 0.92, 7.04], [-3.14, 5.4, 7.38], [-3.14, 3.01, 7.79], [-3.14, 0.69, 8.61], [-1.57, 4.94, 8.97], [-1.57, 1.99, 9.79], [-3.14, 3.67, 10.2], [-3.14, 6.01, 10.91], [-3.14, 2.33, 11.53], [-1.57, 4.04, 11.92], [-1.58, 1.05, 12.82], [-3.14, 5.33, 13.23], [-3.14, 3.01, 13.9], [-3.14, 0.67, 14.58], [-1.58, 4.99, 14.94], [-1.57, 1.9, 15.83], [-3.14, 3.67, 16.2], [-3.14, 0.02, 17.03], [-3.14, 2.38, 17.51], [-1.54, 4.05, 17.76], [-11.0, 0.92, 7.04], [-0.0, 5.4, 7.38], [-12.57, 3.01, 7.79], [-12.57, 0.69, 8.61], [-11.0, 4.94, 8.97], [-11.0, 1.99, 9.79], [-0.0, 3.67, 10.2], [-12.57, 6.01, 10.91], [-12.57, 2.33, 11.53], [-11.0, 4.04, 11.92], [-11.0, 1.05, 12.79], [-0.01, 5.33, 13.22], [-0.02, 3.0, 13.88], [-0.01, 0.66, 14.55], [-11.01, 4.99, 14.92], [-11.0, 1.89, 15.76], [-12.56, 3.68, 16.16], [-12.52, 0.02, 16.99], [-12.53, 2.38, 17.42], [-10.94, 3.99, 17.7], [-9.41, 3.9, 28.86], [-11.51, 0.9, 28.7], [-9.41, 0.9, 25.89], [-11.5, 3.91, 25.96], [-9.41, 3.88, 22.71], [-11.63, 0.77, 22.72], [-9.41, 1.05, 19.81], [-12.21, 4.56, 20.11], [-1.03, 3.9, 28.86], [-3.13, 0.9, 28.7], [-1.03, 0.9, 25.89], [-3.12, 3.91, 25.96], [-1.09, 3.82, 23.09], [-3.13, 0.75, 22.79], [-1.25, 1.41, 19.7], [-3.14, 4.52, 20.15], [-5.22, 3.9, 28.86], [-7.32, 0.9, 28.7], [-5.22, 0.9, 25.89], [-7.31, 3.91, 25.96], [-5.17, 3.82, 23.09], [-7.19, 0.77, 22.72], [-5.02, 1.41, 19.7], [-6.62, 4.56, 20.11]], "largest_force_eV_per_A": 0.025}, "notes_on_the_results": {"warnings": ["In the joined cell, through much of the slab of SrMg, some distances between neighbours have changed by about 0.3 Å beyond any strain, so it may no longer have the structure that is named."]}, "run_times": ["structure search with the learned potential PET-MAD and D3 (104 atoms): 126 s on 16 vCPUs (Intel Xeon).", "r²SCAN+rVV10 relaxation of a slab in our DFT code, 6 runs (80 to 104 atoms): 90 to 731 s each on 16 vCPUs (AMD EPYC, Intel Xeon).", "r²SCAN+rVV10 single point of a slab in our DFT code, 6 runs (80 to 104 atoms): 61 to 326 s each on 16 vCPUs (AMD EPYC, Intel Xeon).", "r²SCAN+rVV10 relaxation of a slab in our DFT code (24 atoms): 74 s on 16 vCPUs (Intel Xeon).", "r²SCAN+rVV10 single point of a slab in our DFT code (24 atoms): 65 s on 16 vCPUs (Intel Xeon)."]}